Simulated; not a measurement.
{"formula": "BaTi4O9", "space_group": "Pmmn", "property": "the electronic and static permittivities, Born charges and optical vibrations at Γ", "method": {"name": "the dielectric response, starting from the crystal as relaxed in LDA", "program": "our DFT code", "run_in": "LDA", "as_run": ["Our DFT code calculated the response to a field and the vibrations at Γ by perturbation theory in LDA, for the relaxed crystal."], "by_quantity": ["birefringence: LDA, of the electrons alone, at long wavelengths; in size", "refractive index: LDA, of the electrons alone, at long wavelengths"], "in_general": "Perturbation theory gives the electronic permittivity and, except in most magnets, the Born charges. Where it can't take the ground state's functional, another stands in. Harmonic vibrations give the ions' part. Against measurements, r²SCAN's electronic permittivity was typically 5% off (HSE06's 2%), at worst 31% high or 66% low, and the top frequency 3%. Across 120 crystals, r²SCAN's static permittivity was typically 4% off below 20, and 21% above. Our DFT code gives the electrons' response and force constants. A repeat uses VASP. Our own scripts take slopes where runs give only forces or Berry phases, impose symmetry and sum rules, find the modes, and apply Gonze and Lee's formulas."}, "notes": ["Our DFT code calculated the response to a field and the vibrations at Γ by perturbation theory in LDA, for the relaxed crystal."], "structure": {"origin_choice": 2, "cell": {"a": 3.738, "b": 14.369, "c": 6.23}, "sites": [["Ba", "2a", 0.25, 0.25, 0.2121], ["Ti", "4e", 0.25, 0.5381, 0.6927], ["Ti", "4e", 0.25, 0.6284, 0.2469], ["O", "2b", 0.25, 0.75, 0.1558], ["O", "4e", 0.25, 0.0104, 0.3514], ["O", "4e", 0.25, 0.0995, 0.7582], ["O", "4e", 0.25, 0.5948, 0.9399], ["O", "4e", 0.25, 0.6528, 0.545]], "relaxed_in": "LDA", "starting_structure": "a calculated one from the Materials Project"}, "values": {"electronic_permittivity": 5.79, "static_permittivity": 49.6, "refractive_index": 2.406, "birefringence": 0.088, "lowest_optical_vibration_at_Γ_in_cm⁻¹": 47, "highest_vibration_at_Γ_without_the_longitudinal_shift_in_cm⁻¹": 890, "highest_vibration_at_Γ_with_the_longitudinal_shift_in_cm⁻¹": 957}, "notes_on_the_results": {"notes": ["Electronic permittivity ε∞, with the ions held: 5.85 along a, 5.55 along b and 5.97 along c, with a mean of 5.79. Well below the gap and above the vibrations, the mean gives a refractive index of 2.406, and the birefringence is 0.088.", "Born charges in e, as means over directions, with their range over an element's sites: Ba +2.96, Ti +5.09 to +6.47, O −3.20 to −2.73.", "Static permittivity, with the ions free and the cell held: 59.8 along a, 43.7 along b and 45.4 along c, with a mean of 49.6. Of the 43.8 that the ions add to the mean, 5.99 comes from the vibration at 56 cm⁻¹ (kinetic energy 70% Ba, 17% O and 13% Ti), 5.39 from that at 67 cm⁻¹ (69% Ba, 18% O and 13% Ti) and 5.19 from that at 278 cm⁻¹ (52% O and 48% Ti). The lowest vibration that adds 0.1 or more is at 49 cm⁻¹ (41% O, 37% Ti and 22% Ba), and adds 4.78. The polar vibrations' mean frequency, weighted by what each adds and taken over inverse squares, is 85 cm⁻¹.", "Optical vibrations at Γ, without the longitudinal shift, run from 47 to 890 cm⁻¹, and number 81. The lowest one's kinetic energy is 99% Ba, and the highest one's 90% O and 10% Ti. With the field that a long polar wave brings, the highest frequency in any direction is 957 cm⁻¹, and that vibration's kinetic energy is 81% O and 19% Ti."]}, "run_times": {"this_calculation": ["Our DFT code, LDA DFPT Γ-point phonons, permittivity and Born charges with their ground state (28 atoms, 24 k-points, further k-points of its own for the field's response): 36 s on 16 vCPUs (AMD EPYC).", "Our DFT code, LDA DFPT Γ-point phonons with their ground state (28 atoms, 112 k-points): 78 s on 16 vCPUs (AMD EPYC).", "Together these used 30 vCPU-minutes."]}}